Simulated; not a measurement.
{"formula": "Rb2Pd(NO2)2Cl2", "space_group": "Cmce", "property": "dielectric response", "method": {"name": "r²SCAN perturbation theory, at 0 K", "program": "dft"}, "notes": ["The indices and the reflectance, at normal incidence, hold well below the gap and above the vibrations, and the polarisability is by Clausius and Mossotti's relation. A single permittivity is a mean over directions, and the single index and the reflectance follow from the mean electronic permittivity. The principal indices are listed lowest first, and the birefringence is their spread.", "Tensors have x along a and y in the plane of a and b, and a Born tensor is that of the atom at its site's listed position, with a row for each direction of the field.", "The listed frequencies are harmonic, at Γ and transverse, with each degenerate set given once, and a negative one is imaginary. Stability away from Γ wasn't calculated.", "The remaining notes are on the crystal's structure and ground state.", "In our tests on compounds of Rh, Ir, Pd, Pt or Au with oxygen or a halogen, the gap in r²SCAN was typically 30 to 50% narrower than HSE06's, which may itself be too wide."], "structure": {"cell": {"a": 15.186, "b": 7.646, "c": 7.745}, "sites": [["Rb", "8d", 0.3632, 0, 0], ["Pd", "4a", 0, 0, 0], ["N", "8d", 0.1332, 0, 0], ["Cl", "8f", 0, 0.2146, 0.2151], ["O", "16g", 0.1741, 0.104, 0.9075]], "relaxed_in": "r²SCAN", "starting_structure": "a measured one from the Crystallography Open Database"}, "values": {"static_permittivity": null, "electronic_permittivity": 3.25, "ionic_permittivity": null, "refractive_index": 1.8, "principal_refractive_indices": [1.724, 1.84, 1.845], "birefringence": 0.12, "reflectance_below_the_gap": 0.082, "electronic_polarisability_Å3_per_formula_unit": 23.0, "static_permittivity_tensor": null, "electronic_permittivity_tensor": [[2.97, 0, 0], [0, 3.4, 0], [0, 0, 3.39]], "born_charges_e": [{"site": "Rb", "mean": 1.25, "tensor": [[1.27, 0, 0], [0, 1.26, 0.02], [0, 0.01, 1.22]]}, {"site": "Pd", "mean": 0.67, "tensor": [[0.73, 0, 0], [0, 0.63, 0.59], [0, 0.58, 0.63]]}, {"site": "N", "mean": 1.77, "tensor": [[1.96, 0, 0], [0, 1.77, -0.85], [0, -0.93, 1.59]]}, {"site": "Cl", "mean": -0.78, "tensor": [[-0.29, 0, 0], [0, -1.03, -0.19], [0, -0.18, -1.03]]}, {"site": "O", "mean": -1.29, "tensor": [[-1.65, -0.37, 0.32], [-0.49, -1.16, 0.51], [0.48, 0.57, -1.04]]}], "infrared_active_frequencies_cm-1": [-46, 43, 55, 57, 63, 73, 76, 88, 108, 114, 123, 124, 146, 148, 152, 281, 329, 330, 350, 352, 628, 630, 837, 1336, 1394, 1413], "permittivity_that_each_adds": null, "other_optical_frequencies_cm-1": [37, 39, 39, 41, 49, 53, 55, 57, 63, 71, 76, 80, 89, 93, 96, 97, 122, 132, 136, 138, 247, 248, 259, 262, 274, 283, 299, 513, 515, 837, 839, 842, 1337, 1356, 1373, 1395, 1414], "highest_polar_longitudinal_frequency_cm-1": 1433}, "ground_state": {"method": "r²SCAN", "program": "dft", "energy_above_hull_meV_per_atom": 48, "magnetic_order": "none"}, "notes_on_the_results": {"notes": ["The static permittivity is too unsure to count as a result. A vibration at Γ is imaginary, at 46i cm⁻¹, so in r²SCAN the crystal would distort, unless zero-point motion or heat holds it. The ions' response holds only at a minimum. Moving the atoms along the vibration at 46i cm⁻¹ would lower the space group to Aea2. From the electrons and the real vibrations alone, the static permittivity would be 5.07 along a, 6.39 along b and 7.30 along c, with a mean of 6.25.", "The lowest optical vibration's kinetic energy is 100% O, and the highest one's 63% N and 37% O.", "The structure's symmetry forbids piezoelectricity."], "on_the_method": {"known_error": "In our tests against measurements, in r²SCAN, electronic permittivities under 5, in transition metals' compounds, were typically 10% off (4 crystals)."}}, "run_times": {"this_property": ["r²SCAN DFPT Γ-point phonons, permittivity and Born charges with their ground state (22 atoms, 36 k-points, further k-points of its own for the field's response): 79 s on 16 vCPUs (AMD EPYC)."]}}